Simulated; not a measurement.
{"formula": "La3Rh2Si3", "space_group": "Cmcm", "property": "electric field gradients and quadrupole couplings", "method": {"name": "r²SCAN", "program": "dft", "known_error": "In our tests on 74 crystals, 83 quadrupole couplings of various elements lay typically 10% from the measured ones, and within 25% four times in five, though small ones can be far off."}, "notes": ["The gradients are for atoms at rest. Vzz is the tensor's principal value of largest size. A coupling is the size of eQVzz/h, for the isotope's tabulated quadrupole moment Q (Stone, IAEA, INDC(NDS)-0833, 2021). A site's number counts its element's sites in the structure's order."], "caution": "Some of these results are doubtful; see the notes after them.", "structure": {"cell": {"a": 4.253, "b": 11.592, "c": 14.531}, "sites": [["La", "4c", 0, 0.151, 0.25], ["La", "8f", 0, 0.4267, 0.1084], ["Rh", "8f", 0, 0.2747, 0.5736], ["Si", "4c", 0, 0.8365, 0.25], ["Si", "8f", 0, 0.1342, 0.046]], "relaxed_in": "r²SCAN", "starting_structure": "a guess, made by putting other elements into another crystal's structure, and relaxing or resizing it with learned potentials"}, "values": {"sites": {"La1": {"Vzz_1e21_V_per_m2": -15.4, "asymmetry": 0.05, "Vzz_axis": "along c (towards a neighbouring Si)", "isotope": "139La", "quadrupole_coupling_size_MHz": 76.7, "highest_NQR_line_MHz": 16.4}, "La2": {"Vzz_1e21_V_per_m2": 8.88, "asymmetry": 0.27, "Vzz_axis": "at 47° to its shortest bond (to Si)", "isotope": "139La", "quadrupole_coupling_size_MHz": 44.2, "highest_NQR_line_MHz": 9.41}, "Rh": {"Vzz_1e21_V_per_m2": 4.51, "asymmetry": 0.38}, "Si1": {"Vzz_1e21_V_per_m2": -3.14, "asymmetry": 0.52}, "Si2": {"Vzz_1e21_V_per_m2": 3.23, "asymmetry": 0.31}}}, "ground_state": {"method": "r²SCAN", "program": "dft", "energy_above_hull_meV_per_atom": 93, "magnetic_order": "none"}, "notes_on_the_results": {"notes": ["At Rh, Si1 and Si2, a coarser mesh of k-points may change the gradient by up to a quarter, or by 0.04 × 10²¹ V/m² where it is small."]}, "run_times": {"this_property": ["r²SCAN single point with electric field gradients, 2 runs (16 atoms): 8 s (288 k-points) and 16 s (576 k-points) on 16 vCPUs (AMD EPYC)."]}}